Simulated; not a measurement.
{"material": "amorphous Si₅₁Ta₃₁Hf₁₈ oxide", "nominal_atomic_percent": {"Hf": 5.71, "O": 68.3, "Si": 16.16, "Ta": 9.83}, "how_its_cells_were_made": "The learned potential PET-MAD-S 1.6 cooled 6 melts of about 102 atoms (starting temperature 4200 to 4500 K) at 93 to 98 K/ps, with its pressure corrected to DFT's, to 45% of their starting temperature, and then to 300 K in a few ps. VASP, in r²SCAN+rVV10 without spin, then relaxed each glass's atoms and volume at 0 K. Springs kept the hot anions from pairing. So fast a quench leaves more disorder than a real glass has, and the composition may really crystallise or unmix.", "cell": "Number 5 of 6. One cell's values scatter about the glass's.", "atoms_in_the_cell": {"Hf": 6, "O": 69, "Si": 16, "Ta": 10}, "structure": {"method": "A learned potential's quench, last relaxed in r²SCAN+rVV10 by our DFT code.", "cubic_cell_side_angstrom": 11.481, "positions_angstrom": {"Hf": [[10.15, 4.7, 5.13], [2.34, 7.92, 0.07], [8.54, 5.37, 0.24], [4.19, 11.39, 8.22], [5.62, 0.35, 5.0], [3.49, 2.09, 2.74]], "O": [[0.22, 7.52, 6.01], [2.01, 8.84, 4.05], [11.37, 7.33, 8.63], [0.66, 4.74, 5.02], [5.39, 4.54, 5.34], [7.58, 8.61, 2.28], [5.9, 11.42, 6.92], [6.94, 6.53, 3.72], [7.76, 10.16, 8.01], [7.41, 3.44, 3.08], [2.48, 3.93, 10.97], [3.3, 7.72, 9.85], [0.48, 7.48, 0.45], [2.44, 3.3, 6.56], [5.23, 3.46, 9.99], [1.36, 5.56, 7.42], [0.32, 6.88, 3.01], [2.1, 0.89, 10.85], [7.27, 11.08, 3.99], [2.34, 2.03, 4.3], [3.02, 9.19, 1.56], [9.83, 6.07, 10.38], [4.27, 10.98, 10.35], [5.11, 7.82, 2.32], [9.04, 3.65, 1.02], [4.52, 10.43, 3.95], [7.98, 8.68, 4.92], [9.4, 6.53, 4.87], [10.1, 1.0, 0.14], [10.4, 9.41, 3.96], [3.03, 5.65, 5.45], [7.01, 9.52, 10.51], [3.64, 0.81, 6.24], [0.92, 1.22, 6.43], [7.68, 4.31, 10.27], [6.88, 7.66, 8.69], [4.43, 9.4, 8.03], [0.68, 4.95, 1.21], [4.24, 1.6, 0.58], [2.61, 0.4, 2.15], [9.32, 0.89, 6.9], [4.51, 7.79, 4.83], [7.16, 2.51, 8.3], [2.2, 10.98, 8.52], [7.02, 1.72, 5.74], [5.17, 1.98, 3.88], [11.33, 11.1, 9.77], [1.87, 9.97, 11.03], [9.79, 6.25, 1.58], [8.97, 6.32, 7.91], [6.93, 6.67, 6.24], [7.48, 0.61, 0.51], [2.94, 6.21, 0.85], [5.11, 10.64, 1.12], [10.01, 3.69, 3.52], [6.49, 5.04, 8.13], [6.12, 0.44, 9.32], [10.89, 2.01, 9.16], [3.55, 1.8, 8.81], [8.75, 0.53, 9.44], [9.23, 10.58, 1.81], [4.42, 6.79, 7.59], [8.17, 4.21, 5.6], [2.98, 3.83, 2.05], [2.19, 8.1, 7.53], [10.52, 3.55, 6.78], [9.21, 8.48, 9.45], [9.06, 1.5, 2.5], [6.96, 6.32, 1.03]], "Si": [[8.92, 3.11, 2.5], [8.96, 0.56, 1.2], [7.35, 6.37, 7.83], [7.72, 9.0, 9.1], [9.87, 7.03, 9.13], [2.38, 1.79, 5.89], [6.65, 3.78, 9.2], [1.84, 4.73, 6.09], [7.89, 7.09, 4.92], [2.27, 4.74, 0.92], [0.93, 7.12, 7.44], [6.63, 7.27, 2.26], [3.62, 8.07, 8.32], [11.36, 6.36, 1.47], [1.46, 11.14, 9.91], [10.21, 0.77, 10.03]], "Ta": [[0.28, 8.2, 4.28], [3.86, 8.87, 3.33], [3.25, 11.07, 0.61], [6.77, 3.34, 4.84], [10.84, 1.86, 7.29], [3.65, 2.52, 10.48], [8.47, 9.81, 3.4], [4.73, 6.26, 5.84], [6.17, 11.08, 11.06], [7.54, 0.66, 7.86]]}}, "density": {"method": "The volume that VASP's r²SCAN+rVV10 gave after the learned potential's quench.", "known_error": "It was 4% from the measured density (root mean square) in 45 oxide glasses and dense films.", "g_per_cm3": 4.87}, "thermal_conductivity": {"method": "Calculated by the harmonic theory of Allen and Feldman, in r²SCAN+rVV10 without spin, by our plane-wave PAW DFT code. That relaxed the cell's atoms again at its volume, to 0.003 eV/Å, and found its force constants by perturbation theory, at 500 eV and Γ. They were interpolated to 4×4×4 wavevectors, with the long-ranged forces of the Born charges. A mode's diffusivity sums its couplings to the others by the heat flux, and we gave that sum's delta function a Gaussian's standard deviation of 1.2 meV, which is four spacings of the lower half of the modes. The modes have Bose–Einstein statistics, and the structure is frozen at every temperature. Anharmonicity, the long free paths of sound waves, any electrons' heat and a film's interfaces are left out.", "known_error": "It usually reads low, and it failed its check on films. For about 55 bulk oxide glasses at room temperature, it gave a median 0.8 of the measured value, and 0.65 to 1.1 for eight in ten. About a quarter of those were measured as diffusivities, which we multiplied by our own heat capacities. For 19 oxide and nitride films the median was 0.8 too, but that range was 0.5 to 1.6, and it predicted the changes between one laboratory's films no better than assuming none. In–Zn and In–Ga–Zn oxides read 0.45 to 0.75, and no oxide of Hf or Zr could be checked. Other temperatures are nearly unchecked, and the cold values can be much lower still, as Si₃N₄'s was at 100 K.", "at_300_k_w_per_m_k": 0.573, "along_x_y_and_z_at_300_k_w_per_m_k": [0.59, 0.58, 0.551], "by_temperature_w_per_m_k": {"100 K": 0.328, "150 K": 0.421, "200 K": 0.486, "250 K": 0.535, "300 K": 0.573, "400 K": 0.628, "500 K": 0.664, "600 K": 0.687}}, "dielectric_response": {"method": "Perturbation theory in r²SCAN+rVV10 by our DFT code, on a shifted 2×2×2 mesh, with the ions' part from the harmonic modes at Γ. One soft mode can dominate that part in a cell.", "known_error": "These weren't themselves checked against measurements. In 356 oxide cells both constants were a median 2% above those of a method in VASP, whose static constant erred by about 25% against measured oxides. That one was 1.6 to 1.8 times too high for five of nine films with much La or Zr, and only 0.4 to 0.6 of the four highest measured constants, those of Nb₂O₅, SrTa₂O₆, LaLuO₃ and a bismuth borate.", "electronic_dielectric_constant": 2.95, "static_dielectric_constant": 7.81, "mean_born_charges_e": {"Hf": 4.68, "O": -1.97, "Si": 3.59, "Ta": 5.05}}, "run_times": ["r²SCAN+rVV10 relaxation, perturbation theory with a field and Allen–Feldman sums in our DFT code (101 atoms): 636 s on 16 vCPUs (AMD EPYC)."]}